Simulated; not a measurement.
{"formula": "RbAl3P6O20", "space_group": "C222_1", "property": "electric field gradients and quadrupole couplings", "method": {"name": "r²SCAN", "program": "dft", "known_error": "In our tests on 74 crystals, 83 quadrupole couplings of various elements lay typically 10% from the measured ones, and within 25% four times in five, though small ones can be far off."}, "notes": ["The gradients are for atoms at rest. Vzz is the tensor's principal value of largest size. A coupling is the size of eQVzz/h, for the isotope's tabulated quadrupole moment Q (Stone, IAEA, INDC(NDS)-0833, 2021). A site's number counts its element's sites in the structure's order.", "The remaining notes are on the crystal's structure and ground state.", "The gap in r²SCAN is typically 20 to 30% too narrow, by our tests."], "caution": "Some of these results are doubtful; see the notes after them.", "values": {"sites": {"Rb": {"Vzz_1e21_V_per_m2": -3.93, "asymmetry": 0.44, "isotope": "87Rb", "quadrupole_coupling_size_MHz": 12.7, "highest_NQR_line_MHz": 6.54}, "Al1": {"Vzz_1e21_V_per_m2": 0.167, "asymmetry": 0.04, "Vzz_axis": "at 80° to its shortest bond (to O)", "isotope": "27Al", "quadrupole_coupling_size_MHz": 0.591, "highest_NQR_line_MHz": 0.177}, "Al2": {"Vzz_1e21_V_per_m2": -0.28, "asymmetry": 0.25, "Vzz_axis": "at 53° to its shortest bond (to O)", "isotope": "27Al", "quadrupole_coupling_size_MHz": 0.992, "highest_NQR_line_MHz": 0.294}, "Al3": {"Vzz_1e21_V_per_m2": 0.28, "asymmetry": 0.91, "Vzz_axis": "along b", "isotope": "27Al", "quadrupole_coupling_size_MHz": 0.995, "highest_NQR_line_MHz": 0.267}, "P1": {"Vzz_1e21_V_per_m2": 5.89, "asymmetry": 0.64}, "P2": {"Vzz_1e21_V_per_m2": -5.9, "asymmetry": 0.51}, "P3": {"Vzz_1e21_V_per_m2": 5.4, "asymmetry": 0.55}, "O1": {"Vzz_1e21_V_per_m2": 9.58, "asymmetry": 0.22, "isotope": "17O", "quadrupole_coupling_size_MHz": 5.93, "highest_NQR_line_MHz": 1.76}, "O2": {"Vzz_1e21_V_per_m2": 11.3, "asymmetry": 0.05, "isotope": "17O", "quadrupole_coupling_size_MHz": 6.98, "highest_NQR_line_MHz": 2.09}, "O3": {"Vzz_1e21_V_per_m2": 10.2, "asymmetry": 0.22, "isotope": "17O", "quadrupole_coupling_size_MHz": 6.34, "highest_NQR_line_MHz": 1.88}, "O4": {"Vzz_1e21_V_per_m2": 9.84, "asymmetry": 0.13, "isotope": "17O", "quadrupole_coupling_size_MHz": 6.09, "highest_NQR_line_MHz": 1.82}, "O5": {"Vzz_1e21_V_per_m2": 10.6, "asymmetry": 0.18, "isotope": "17O", "quadrupole_coupling_size_MHz": 6.54, "highest_NQR_line_MHz": 1.95}, "O6": {"Vzz_1e21_V_per_m2": 9.85, "asymmetry": 0.18, "isotope": "17O", "quadrupole_coupling_size_MHz": 6.1, "highest_NQR_line_MHz": 1.82}, "O7": {"Vzz_1e21_V_per_m2": 9.55, "asymmetry": 0.2, "isotope": "17O", "quadrupole_coupling_size_MHz": 5.91, "highest_NQR_line_MHz": 1.76}, "O8": {"Vzz_1e21_V_per_m2": 13.0, "asymmetry": 0.57, "isotope": "17O", "quadrupole_coupling_size_MHz": 8.08, "highest_NQR_line_MHz": 2.29}, "O9": {"Vzz_1e21_V_per_m2": 12.7, "asymmetry": 0.56, "isotope": "17O", "quadrupole_coupling_size_MHz": 7.88, "highest_NQR_line_MHz": 2.24}, "O10": {"Vzz_1e21_V_per_m2": 9.49, "asymmetry": 0.16, "isotope": "17O", "quadrupole_coupling_size_MHz": 5.88, "highest_NQR_line_MHz": 1.75}}}, "structure": {"cell": {"a": 9.909, "b": 12.928, "c": 11.96}, "sites": [["Rb", "4a", 0.0231, 0, 0], ["Al", "4a", 0.6324, 0, 0], ["Al", "4b", 0, 0.2069, 0.25], ["Al", "4b", 0, 0.748, 0.25], ["P", "8c", 0.0531, 0.2939, 0.4889], ["P", "8c", 0.2299, 0.3642, 0.3176], ["P", "8c", 0.2361, 0.4318, 0.7767], ["O", "8c", 0.0113, 0.2108, 0.4076], ["O", "8c", 0.0348, 0.3903, 0.0164], ["O", "8c", 0.0737, 0.2525, 0.6042], ["O", "8c", 0.1216, 0.1452, 0.7975], ["O", "8c", 0.1271, 0.3529, 0.7861], ["O", "8c", 0.128, 0.1028, 0.238], ["O", "8c", 0.1363, 0.3079, 0.242], ["O", "8c", 0.1901, 0.484, 0.3162], ["O", "8c", 0.2004, 0.3351, 0.445], ["O", "8c", 0.2459, 0.4917, 0.8877]], "relaxed_in": "r²SCAN", "starting_structure": "a measured one from the Crystallography Open Database"}, "ground_state": {"method": "r²SCAN", "program": "dft", "energy_above_hull_meV_per_atom": 0, "magnetic_order": "none"}, "notes_on_the_results": {"notes": ["By Löwdin's projections, Al1's p orbital along the axis of Vzz holds 0.35 electrons, and the two across it 0.38 each on average; Al2's p orbital along the axis of Vzz holds 0.41 electrons, and the two across it 0.41 each on average; Al3's p orbital along the axis of Vzz holds 0.40 electrons, and the two across it 0.41 each on average. These counts move charge from anions to cations, so they compare only between sites with like neighbours, and to about 0.03 electron. In our tests an imbalance of under 0.2 electron followed the gradient poorly.", "Where the asymmetry is near 1, Vzz's sign and axis say little."]}, "run_times": {"this_property": ["r²SCAN single point with electric field gradients (60 atoms, 60 k-points): 38 s on 16 vCPUs (AMD EPYC).", "r²SCAN single point (60 atoms, 60 k-points): 60 s on 16 vCPUs (AMD EPYC).", "Together these used 26 vCPU-minutes."]}}